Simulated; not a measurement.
{"formula": "C18H16Cl2N2O2", "space_group": "P-1", "property": "electric field gradients and quadrupole couplings", "method": {"name": "r²SCAN+rVV10", "program": "dft", "known_error": "In our tests on 74 crystals, 83 quadrupole couplings of various elements lay typically 10% from the measured ones, and within 25% four times in five, though small ones can be far off."}, "notes": ["The gradients are for atoms at rest. Vzz is the tensor's principal value of largest size. A coupling is the size of eQVzz/h, for the isotope's tabulated quadrupole moment Q (Stone, IAEA, INDC(NDS)-0833, 2021). A site's number counts its element's sites in the structure's order.", "Our tests had no ²H, and no ¹⁴N in a molecule. Where water or a CH₃, NH₃ or NH₄ group turns, a measured coupling is an average, and can be far smaller.", "The remaining notes are on the crystal's structure and ground state.", "In a crystal of molecules, the gap in r²SCAN+rVV10 was typically 35 to 45% narrower than by G₀W₀ in our tests."], "structure": {"cell": {"a": 5.179, "b": 8.611, "c": 17.731, "alpha": 91.66, "beta": 89.84, "gamma": 92.64}, "sites": [["C", "2i", -0.0069, 0.0059, 0.4388], ["C", "2i", -0.0023, 0.2257, 0.2337], ["C", "2i", 0.0293, 0.8747, 0.829], ["C", "2i", 0.0337, 0.2657, 0.9734], ["C", "2i", 0.0695, 0.7331, 0.4946], ["C", "2i", 0.0926, 0.0957, 0.9672], ["C", "2i", 0.1077, 0.1992, 0.6627], ["C", "2i", 0.1371, 0.9043, 0.4951], ["C", "2i", 0.1423, 0.0183, 0.0457], ["C", "2i", 0.1587, 0.1232, 0.1147], ["C", "2i", 0.1749, 0.0649, 0.6228], ["C", "2i", 0.2157, 0.3246, 0.2403], ["C", "2i", 0.2531, 0.2576, 0.7236], ["C", "2i", 0.3754, 0.2256, 0.1226], ["C", "2i", 0.3918, 0.9889, 0.6461], ["C", "2i", 0.4049, 0.3266, 0.1846], ["C", "2i", 0.4679, 0.1794, 0.7452], ["C", "2i", 0.461, 0.9552, 0.2927], ["H", "2i", 0.0618, 0.7402, 0.353], ["H", "2i", 0.1485, 0.7746, 0.7226], ["H", "2i", 0.1379, 0.0849, 0.4133], ["H", "2i", 0.1996, 0.9524, 0.8322], ["H", "2i", 0.1981, 0.3618, 0.754], ["H", "2i", 0.2124, 0.4824, 0.9754], ["H", "2i", 0.2537, 0.0804, 0.9283], ["H", "2i", 0.2293, 0.5204, 0.491], ["H", "2i", 0.319, 0.954, 0.0408], ["H", "2i", 0.3461, 0.925, 0.4919], ["H", "2i", 0.2945, 0.0153, 0.2743], ["H", "2i", 0.4122, 0.3294, 0.9533], ["H", "2i", 0.4451, 0.8819, 0.6172], ["H", "2i", 0.4512, 0.6811, 0.4862], ["H", "2i", 0.4257, 0.5956, 0.81], ["H", "2i", 0.4743, 0.7736, 0.9202], ["O", "2i", 0.1599, 0.3144, 0.4994], ["O", "2i", 0.186, 0.6921, 0.0095], ["N", "2i", 0.2323, 0.3669, 0.9626], ["N", "2i", 0.2656, 0.6384, 0.4882], ["Cl", "2i", 0.2572, 0.4423, 0.3211], ["Cl", "2i", 0.35, 0.7502, 0.1778]], "relaxed_in": "r²SCAN+rVV10", "starting_structure": "a measured one from the Crystallography Open Database"}, "values": {"sites": {"C1": {"Vzz_1e21_V_per_m2": -1.16, "asymmetry": 0.11}, "C2": {"Vzz_1e21_V_per_m2": 2.44, "asymmetry": 0.2}, "C3": {"Vzz_1e21_V_per_m2": 2.78, "asymmetry": 0.06}, "C4": {"Vzz_1e21_V_per_m2": 3.87, "asymmetry": 0.38}, "C5": {"Vzz_1e21_V_per_m2": 3.81, "asymmetry": 0.4}, "C6": {"Vzz_1e21_V_per_m2": -0.71, "asymmetry": 0.7}, "C7": {"Vzz_1e21_V_per_m2": 2.81, "asymmetry": 0.0}, "C8": {"Vzz_1e21_V_per_m2": -0.55, "asymmetry": 0.48}, "C9": {"Vzz_1e21_V_per_m2": -1.18, "asymmetry": 0.72}, "C10": {"Vzz_1e21_V_per_m2": 2.53, "asymmetry": 0.43}, "C11": {"Vzz_1e21_V_per_m2": 2.59, "asymmetry": 0.4}, "C12": {"Vzz_1e21_V_per_m2": -3.56, "asymmetry": 0.7}, "C13": {"Vzz_1e21_V_per_m2": 2.59, "asymmetry": 0.22}, "C14": {"Vzz_1e21_V_per_m2": 2.96, "asymmetry": 0.05}, "C15": {"Vzz_1e21_V_per_m2": 2.47, "asymmetry": 0.19}, "C16": {"Vzz_1e21_V_per_m2": 2.55, "asymmetry": 0.25}, "C17": {"Vzz_1e21_V_per_m2": -3.53, "asymmetry": 0.78}, "C18": {"Vzz_1e21_V_per_m2": 2.61, "asymmetry": 0.22}, "H1": {"Vzz_1e21_V_per_m2": 2.86, "asymmetry": 0.07, "isotope": "2H", "quadrupole_coupling_size_MHz": 0.198, "highest_NQR_line_MHz": 0.152}, "H2": {"Vzz_1e21_V_per_m2": 2.89, "asymmetry": 0.06, "isotope": "2H", "quadrupole_coupling_size_MHz": 0.2, "highest_NQR_line_MHz": 0.153}, "H3": {"Vzz_1e21_V_per_m2": 2.67, "asymmetry": 0.01, "isotope": "2H", "quadrupole_coupling_size_MHz": 0.185, "highest_NQR_line_MHz": 0.139}, "H4": {"Vzz_1e21_V_per_m2": 2.89, "asymmetry": 0.07, "isotope": "2H", "quadrupole_coupling_size_MHz": 0.2, "highest_NQR_line_MHz": 0.154}, "H5": {"Vzz_1e21_V_per_m2": 2.91, "asymmetry": 0.07, "isotope": "2H", "quadrupole_coupling_size_MHz": 0.201, "highest_NQR_line_MHz": 0.154}, "H6": {"Vzz_1e21_V_per_m2": 2.98, "asymmetry": 0.19, "isotope": "2H", "quadrupole_coupling_size_MHz": 0.206, "highest_NQR_line_MHz": 0.164}, "H7": {"Vzz_1e21_V_per_m2": 2.74, "asymmetry": 0.03, "isotope": "2H", "quadrupole_coupling_size_MHz": 0.189, "highest_NQR_line_MHz": 0.144}, "H8": {"Vzz_1e21_V_per_m2": 2.8, "asymmetry": 0.2, "isotope": "2H", "quadrupole_coupling_size_MHz": 0.194, "highest_NQR_line_MHz": 0.155}, "H9": {"Vzz_1e21_V_per_m2": 2.71, "asymmetry": 0.01, "isotope": "2H", "quadrupole_coupling_size_MHz": 0.187, "highest_NQR_line_MHz": 0.141}, "H10": {"Vzz_1e21_V_per_m2": 2.75, "asymmetry": 0.04, "isotope": "2H", "quadrupole_coupling_size_MHz": 0.19, "highest_NQR_line_MHz": 0.145}, "H11": {"Vzz_1e21_V_per_m2": 2.85, "asymmetry": 0.07, "isotope": "2H", "quadrupole_coupling_size_MHz": 0.197, "highest_NQR_line_MHz": 0.151}, "H12": {"Vzz_1e21_V_per_m2": 3.51, "asymmetry": 0.17, "isotope": "2H", "quadrupole_coupling_size_MHz": 0.243, "highest_NQR_line_MHz": 0.192}, "H13": {"Vzz_1e21_V_per_m2": 2.82, "asymmetry": 0.07, "isotope": "2H", "quadrupole_coupling_size_MHz": 0.195, "highest_NQR_line_MHz": 0.15}, "H14": {"Vzz_1e21_V_per_m2": 3.37, "asymmetry": 0.18, "isotope": "2H", "quadrupole_coupling_size_MHz": 0.233, "highest_NQR_line_MHz": 0.185}, "H15": {"Vzz_1e21_V_per_m2": 2.92, "asymmetry": 0.07, "isotope": "2H", "quadrupole_coupling_size_MHz": 0.202, "highest_NQR_line_MHz": 0.155}, "H16": {"Vzz_1e21_V_per_m2": 2.72, "asymmetry": 0.07, "isotope": "2H", "quadrupole_coupling_size_MHz": 0.188, "highest_NQR_line_MHz": 0.144}, "O1": {"Vzz_1e21_V_per_m2": -12.9, "asymmetry": 0.59, "isotope": "17O", "quadrupole_coupling_size_MHz": 7.95, "highest_NQR_line_MHz": 2.25}, "O2": {"Vzz_1e21_V_per_m2": -13.4, "asymmetry": 0.48, "isotope": "17O", "quadrupole_coupling_size_MHz": 8.32, "highest_NQR_line_MHz": 2.39}, "N1": {"Vzz_1e21_V_per_m2": -6.26, "asymmetry": 0.29, "isotope": "14N", "quadrupole_coupling_size_MHz": 3.09, "highest_NQR_line_MHz": 2.55}, "N2": {"Vzz_1e21_V_per_m2": -5.69, "asymmetry": 0.39, "isotope": "14N", "quadrupole_coupling_size_MHz": 2.81, "highest_NQR_line_MHz": 2.38}, "Cl1": {"Vzz_1e21_V_per_m2": 34.8, "asymmetry": 0.13, "Vzz_axis": "towards a neighbouring C", "isotope": "35Cl", "quadrupole_coupling_size_MHz": 68.8, "highest_NQR_line_MHz": 34.5}, "Cl2": {"Vzz_1e21_V_per_m2": 34.4, "asymmetry": 0.13, "Vzz_axis": "towards a neighbouring C", "isotope": "35Cl", "quadrupole_coupling_size_MHz": 68.0, "highest_NQR_line_MHz": 34.1}}}, "ground_state": {"method": "r²SCAN+rVV10", "program": "dft", "energy_above_hull_meV_per_atom": 241, "magnetic_order": "none"}, "notes_on_the_results": {"notes": ["By Löwdin's projections, Cl1's p orbital along the axis of Vzz holds 1.28 electrons, and the two across it 1.94 each on average; Cl2's p orbital along the axis of Vzz holds 1.28 electrons, and the two across it 1.94 each on average. These counts move charge from anions to cations, so they compare only between sites with like neighbours, and to about 0.03 electron. In our tests such counts followed large changes of a gradient, but not always those of about 10%.", "The remaining notes are on the crystal's structure and ground state.", "Its volume ends 6% smaller than in the measured structure from which it began. The calculation leaves out thermal and zero-point expansion."]}, "run_times": {"this_property": ["r²SCAN+rVV10 single point with electric field gradients (80 atoms, 56 k-points): 24 s on 16 vCPUs (AMD EPYC).", "r²SCAN+rVV10 single point (80 atoms, 56 k-points): 75 s on 16 vCPUs (Intel Xeon).", "Together these used 26 vCPU-minutes."]}}